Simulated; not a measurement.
{"material": "amorphous SiO₂/largely crystalline HfO₂ with an oxide layer of 75% Ta and 25% P", "family": "dipole layers between amorphous silica and largely crystalline hafnia", "design": {"dopant": "Ta", "codopant": "P", "share": 25}, "added_cations_1e14_per_cm2": {"P": 1.81, "Ta": 5.44}, "method": "Learned potentials made this structure. NEP89 quenched the two films, and PET-MAD relaxed them, and then, with every mass set to 25 u, melted the middle of the stack at 5000 K, held it at 3200 K for 4.5 ps, cooled it to 1400 K in 9 ps and then to 100 K, and relaxed it. r²SCAN at 500 eV (PAW, Γ point, dipole correction) then relaxed it for up to 12 steps, towards 0.12 eV/Å. Atoms tagged 0 stayed where the potentials put them, and those tagged 2 moved as one body. The undoped stacks' and crystalline oxides' values were calculated beforehand in the DFT code, with the same PAW files. A threshold shift is the vacuum step of a blank, which is the same stack with a layer of HfO₂, less this stack's. In trials with P alone, no chain of bonds joined the silica to the hafnia in 3 of 16 cells. The shift of such a cell is that of two separate faces with the oxide between them, and not of a bonded gate stack.", "check_against_measurements": "This method missed its check: for six elements, differences between mean shifts were 0.32 V off, where 0.25 was allowed and predicting no change gives 0.44. That supports a large change's direction, and not its size. The other quantities are unchecked.", "limits": "There is no silicon channel, gate metal or fixed charge, and the layer was put at the interface by hand. The potentials have no explicit long-range electrostatics. PET-MAD's energies favour large dipoles more than r²SCAN's do, so it probably exaggerates differences between layers. The slab's free faces can set its gap. The melt's height is fixed by an assumed volume for each oxide, which the added thickness mostly repeats.", "note": "This is one small glass. Its step scatters from glass to glass by 0.6 to 1.2 V, depending on the layer, so only the mean of many is a prediction. A state's shares are as the DFT code divides it among the atoms, and another division would give other shares.", "zero_of_the_shifts": "The blank only adds HfO₂ to HfO₂, which should shift nothing, yet its vacuum step lies 0.26 ± 0.05 V from that of the stack with no layer, for an unknown cause. So the zero of these shifts is unsure by about that much, and those from the blank were mostly more negative than the measured ones. This layer's mean shift is negative from the blank and positive from the stack with no layer, so the calculation doesn't show which way it moves a threshold.", "threshold_shift_of_all_cells_V": {"mean": -0.209, "standard_error": 0.077, "cells": 125, "mean_from_the_stack_with_no_layer": 0.042}, "r2SCAN": {"vacuum_step_hafnia_less_silica_eV": -1.147, "slab_gap_eV": 4.2, "highest_filled_state_shares": {"Si": 0.0, "O": 0.95, "Hf": 0.04, "Ta": 0.0, "P": 0.0}, "lowest_empty_state_shares": {"Si": 0.0, "O": 0.36, "Hf": 0.06, "Ta": 0.57, "P": 0.0}, "threshold_shift_V": -0.935, "largest_force_left_eV_per_angstrom": 0.098, "dopants": {"P": {"effective_coordination_number": 3.95, "oxygen_bond_angstrom": 1.534, "share_of_its_oxygens_on_Si": 0.12, "share_of_its_oxygens_on_Hf": 0.38}, "Ta": {"effective_coordination_number": 4.9, "oxygen_bond_angstrom": 1.931, "share_of_its_oxygens_on_Si": 0.32, "share_of_its_oxygens_on_Hf": 0.4}}, "Si_O_Si_bridges": 43, "oxygens_on_one_Si": 10, "O_O_bonds": 0}, "structure_from_the_learned_potentials": {"cell_angstrom": [10.5, 10.5, 30.0], "elements": "Si Si Si O O Si O Si O O O O O Si O Si O Si O O O Si O O Si O O O O O Si Si Si O Si Si O Si O O O O Si O Si O O O O O Si Si O O O Si Si O O O Si O O Si O O O O O O O O Hf O O O Hf O O O O O O O O O O O Hf Hf O O O O Hf O Hf Hf Hf Hf Hf O O O O Hf O Hf O Hf Hf O O O O Hf O O Hf O Hf Hf Hf O O Hf Hf O Hf Hf O O O O Hf O O O O O O O O O O O Ta O O O O P O O O O O Ta Ta O O O O P O O O Ta Ta O Ta O", "tags": "1000001001111010101000100000111111001100000110100011111111101111011010001222122122122221111112211121212112121222112111222112211122122121112212211111111111111111111111111111", "positions_angstrom": [[4.511, 4.844, 11.404], [4.351, 6.326, 8.926], [2.448, 8.462, 8.077], [2.838, 4.144, 6.237], [7.627, 9.33, 5.379], [5.653, 1.527, 7.827], [5.167, 0.711, 9.147], [7.677, 0.293, 6.074], [6.146, 0.677, 6.507], [10.06, 3.293, 13.156], [6.106, 5.09, 11.449], [3.958, 6.066, 10.467], [2.575, 7.611, 12.406], [7.079, 5.138, 6.18], [9.197, 0.962, 9.69], [1.261, 4.443, 6.487], [1.904, 3.966, 10.396], [0.442, 7.311, 6.428], [6.216, 1.582, 13.353], [1.574, 8.473, 6.694], [0.241, 3.421, 5.686], [9.214, 2.897, 6.002], [8.583, 5.152, 12.192], [8.537, 1.519, 5.343], [8.112, 7.9, 6.01], [5.745, 7.101, 8.768], [7.882, 7.853, 7.63], [10.353, 6.924, 7.879], [9.87, 3.779, 10.371], [7.919, 10.414, 11.679], [0.067, 7.59, 9.426], [9.33, 10.296, 10.813], [7.417, 6.019, 11.552], [0.337, 6.161, 10.174], [7.291, 6.694, 8.62], [4.309, 4.074, 6.916], [4.172, 8.778, 13.716], [7.663, 1.236, 12.64], [3.362, 9.729, 8.425], [4.557, 2.524, 7.228], [8.149, 4.062, 5.618], [8.451, 0.153, 7.492], [8.473, 1.536, 8.36], [9.62, 8.762, 10.184], [3.774, 0.125, 9.702], [7.405, 5.312, 7.771], [1.456, 8.412, 9.353], [3.285, 7.091, 7.992], [7.002, 2.208, 8.43], [9.685, 7.836, 5.575], [3.162, 9.146, 12.433], [9.184, 3.667, 11.856], [7.903, 6.565, 10.099], [4.191, 3.293, 11.101], [8.005, 2.559, 11.738], [6.249, 2.009, 14.968], [1.101, 0.916, 12.888], [0.002, 0.336, 11.821], [0.698, 1.28, 14.43], [4.376, 4.826, 8.35], [2.685, 2.671, 10.935], [3.805, 5.142, 12.84], [2.775, 1.38, 9.947], [0.603, 4.609, 9.692], [0.984, 4.418, 8.107], [3.857, 9.694, 11.061], [2.126, 10.177, 13.013], [9.368, 2.627, 7.6], [8.684, 1.094, 13.885], [7.318, 6.586, 5.445], [1.026, 5.926, 5.849], [5.529, 4.662, 5.99], [1.104, 9.919, 20.371], [3.879, 6.369, 22.834], [6.367, 1.123, 24.594], [3.88, 9.869, 22.836], [6.631, 2.908, 20.276], [6.409, 6.37, 22.637], [1.162, 6.365, 22.658], [3.315, 4.867, 17.52], [6.366, 4.62, 24.591], [3.567, 1.115, 24.654], [5.462, 6.336, 19.02], [8.806, 8.117, 24.657], [1.121, 4.616, 24.614], [6.366, 8.126, 24.587], [9.136, 2.862, 22.842], [2.292, 2.531, 16.432], [6.758, 9.739, 20.577], [4.328, 8.088, 18.863], [5.421, 3.388, 18.686], [7.759, 0.979, 20.256], [2.861, 10.315, 15.786], [6.408, 9.876, 22.633], [2.418, 6.366, 24.237], [7.811, 8.089, 20.337], [1.308, 6.266, 20.595], [9.36, 4.506, 19.218], [10.254, 1.114, 23.137], [9.348, 1.31, 18.933], [7.659, 9.867, 24.222], [8.138, 2.916, 18.807], [1.163, 9.867, 22.656], [1.444, 0.625, 18.358], [0.093, 9.708, 16.488], [2.418, 2.865, 24.237], [6.614, 8.828, 14.532], [10.251, 4.614, 23.14], [4.956, 8.382, 16.969], [7.659, 6.367, 24.224], [2.418, 9.866, 24.238], [9.136, 9.865, 22.84], [0.447, 8.074, 20.984], [2.402, 1.039, 20.942], [6.411, 2.865, 22.634], [1.483, 2.782, 20.543], [9.569, 4.46, 15.526], [5.253, 1.308, 20.912], [7.659, 2.863, 24.223], [3.566, 8.116, 24.653], [4.998, 4.619, 23.118], [4.003, 4.776, 19.57], [6.686, 6.486, 20.577], [1.163, 2.86, 22.655], [3.882, 2.868, 22.838], [4.81, 9.671, 15.593], [3.858, 0.756, 19.542], [5.326, 4.556, 21.045], [4.996, 8.12, 23.116], [4.999, 1.119, 23.117], [3.068, 6.636, 19.767], [1.122, 8.118, 24.614], [8.805, 4.613, 24.655], [2.476, 4.533, 20.915], [10.252, 8.117, 23.139], [7.785, 4.736, 20.496], [10.388, 1.089, 20.826], [4.261, 1.131, 17.589], [1.123, 1.118, 24.614], [8.809, 1.113, 24.656], [5.518, 6.579, 14.31], [9.136, 6.366, 22.845], [3.565, 4.618, 24.652], [8.413, 0.022, 17.548], [10.038, 9.537, 18.943], [7.596, 2.844, 15.312], [3.988, 2.899, 17.133], [2.954, 9.399, 19.739], [10.094, 1.869, 16.593], [7.94, 6.689, 14.751], [7.094, 7.321, 12.52], [6.791, 7.434, 14.06], [10.43, 4.715, 20.993], [0.149, 2.958, 19.031], [8.443, 5.574, 17.794], [1.977, 2.146, 12.279], [2.55, 7.819, 17.61], [3.64, 6.745, 13.775], [1.927, 6.235, 17.152], [5.424, 9.844, 19.144], [8.85, 8.044, 17.124], [5.015, 2.968, 15.528], [0.676, 5.753, 18.639], [9.444, 9.384, 17.476], [6.07, 0.632, 15.75], [0.39, 6.685, 16.116], [3.09, 2.808, 19.196], [9.47, 2.54, 14.924], [1.394, 0.754, 16.471], [5.28, 8.078, 21.013], [9.113, 6.139, 16.182], [2.726, 6.286, 15.251]]}, "structure_after_r2SCAN": {"cell_angstrom": [10.5, 10.5, 30.0], "elements": "Si Si Si O O Si O Si O O O O O Si O Si O Si O O O Si O O Si O O O O O Si Si Si O Si Si O Si O O O O Si O Si O O O O O Si Si O O O Si Si O O O Si O O Si O O O O O O O O Hf O O O Hf O O O O O O O O O O O Hf Hf O O O O Hf O Hf Hf Hf Hf Hf O O O O Hf O Hf O Hf Hf O O O O Hf O O Hf O Hf Hf Hf O O Hf Hf O Hf Hf O O O O Hf O O O O O O O O O O O Ta O O O O P O O O O O Ta Ta O O O O P O O O Ta Ta O Ta O", "tags": "1000001001111010101000100000111111001100000110100011111111101111011010001222122122122221111112211121212112121222112111222112211122122121112212211111111111111111111111111111", "positions_angstrom": [[4.625, 4.82, 11.359], [4.351, 6.326, 8.926], [2.448, 8.462, 8.077], [2.838, 4.144, 6.237], [7.627, 9.33, 5.379], [5.653, 1.527, 7.827], [5.216, 0.677, 9.13], [7.677, 0.293, 6.074], [6.146, 0.677, 6.507], [10.221, 3.222, 13.013], [6.219, 5.064, 11.306], [3.998, 6.042, 10.47], [2.782, 7.546, 12.372], [7.079, 5.138, 6.18], [9.233, 0.952, 9.658], [1.261, 4.443, 6.487], [1.938, 3.944, 10.402], [0.442, 7.311, 6.428], [6.323, 1.532, 13.279], [1.574, 8.473, 6.694], [0.241, 3.421, 5.686], [9.214, 2.897, 6.002], [8.667, 5.094, 12.151], [8.537, 1.519, 5.343], [8.112, 7.9, 6.01], [5.745, 7.101, 8.768], [7.882, 7.853, 7.63], [10.353, 6.924, 7.879], [9.901, 3.749, 10.289], [8.004, 10.364, 11.643], [0.089, 7.562, 9.422], [9.394, 10.274, 10.76], [7.529, 5.978, 11.488], [0.387, 6.143, 10.174], [7.291, 6.694, 8.62], [4.309, 4.074, 6.916], [4.374, 8.802, 13.62], [7.774, 1.189, 12.588], [3.362, 9.729, 8.425], [4.557, 2.524, 7.228], [8.149, 4.062, 5.618], [8.451, 0.153, 7.492], [8.473, 1.536, 8.36], [9.649, 8.739, 10.153], [3.816, 0.119, 9.68], [7.405, 5.312, 7.771], [1.475, 8.39, 9.357], [3.285, 7.091, 7.992], [7.002, 2.208, 8.43], [9.685, 7.836, 5.575], [3.296, 9.096, 12.391], [9.265, 3.616, 11.786], [8.002, 6.553, 10.045], [4.273, 3.285, 11.02], [8.087, 2.514, 11.681], [6.458, 2.04, 14.862], [1.218, 0.844, 12.778], [0.096, 0.334, 11.715], [0.821, 1.216, 14.314], [4.376, 4.826, 8.35], [2.77, 2.659, 10.884], [4.047, 5.102, 12.844], [2.827, 1.387, 9.871], [0.647, 4.595, 9.686], [0.984, 4.418, 8.107], [3.952, 9.698, 11.024], [2.161, 10.048, 12.916], [9.368, 2.627, 7.6], [8.81, 1.077, 13.819], [7.318, 6.586, 5.445], [1.026, 5.926, 5.849], [5.529, 4.662, 5.99], [1.438, 9.903, 20.129], [4.258, 6.352, 22.605], [6.746, 1.106, 24.364], [4.258, 9.852, 22.607], [6.991, 2.887, 20.061], [6.788, 6.353, 22.408], [1.541, 6.348, 22.429], [3.579, 4.808, 17.307], [6.745, 4.604, 24.362], [3.946, 1.098, 24.425], [5.76, 6.32, 18.787], [9.185, 8.1, 24.428], [1.5, 4.599, 24.385], [6.745, 8.109, 24.358], [9.515, 2.845, 22.613], [2.46, 2.488, 16.163], [7.107, 9.745, 20.337], [4.649, 8.094, 18.604], [5.743, 3.292, 18.524], [8.121, 0.96, 20.042], [3.086, 10.313, 15.567], [6.787, 9.859, 22.404], [2.797, 6.35, 24.008], [8.132, 8.076, 20.11], [1.647, 6.231, 20.38], [9.686, 4.506, 19.02], [10.633, 1.097, 22.908], [9.718, 1.311, 18.683], [8.038, 9.85, 23.992], [8.492, 2.905, 18.614], [1.542, 9.85, 22.427], [1.574, 0.613, 18.139], [0.308, 9.648, 16.265], [2.797, 2.848, 24.008], [6.856, 8.895, 14.362], [10.63, 4.597, 22.91], [5.292, 8.41, 16.742], [8.038, 6.35, 23.995], [2.797, 9.85, 24.009], [9.514, 9.848, 22.611], [0.832, 8.053, 20.766], [2.751, 1.026, 20.688], [6.79, 2.848, 22.405], [1.821, 2.776, 20.32], [9.841, 4.448, 15.359], [5.626, 1.269, 20.71], [8.038, 2.847, 23.994], [3.945, 8.1, 24.424], [5.376, 4.602, 22.889], [4.377, 4.732, 19.315], [7.011, 6.476, 20.341], [1.542, 2.844, 22.426], [4.261, 2.851, 22.609], [5.097, 9.763, 15.448], [4.236, 0.758, 19.335], [5.68, 4.562, 20.817], [5.375, 8.103, 22.886], [5.378, 1.102, 22.888], [3.281, 6.565, 19.256], [1.501, 8.101, 24.385], [9.184, 4.597, 24.426], [2.859, 4.536, 20.664], [10.631, 8.1, 22.91], [8.132, 4.741, 20.294], [10.751, 1.086, 20.6], [4.449, 1.068, 17.339], [1.502, 1.101, 24.385], [9.188, 1.096, 24.427], [5.759, 6.627, 14.299], [9.515, 6.349, 22.616], [3.944, 4.601, 24.423], [8.684, -0.032, 17.419], [10.35, 9.417, 18.739], [7.778, 2.948, 15.12], [4.101, 2.853, 16.905], [3.287, 9.409, 19.482], [10.273, 1.847, 16.476], [8.208, 6.757, 14.602], [7.222, 7.303, 12.414], [7.016, 7.473, 13.966], [10.8, 4.683, 20.788], [0.501, 2.986, 18.814], [8.714, 5.552, 17.612], [2.146, 2.062, 12.236], [2.848, 7.966, 17.31], [3.885, 6.731, 13.741], [2.254, 6.306, 17.104], [5.76, 9.841, 18.914], [9.073, 8.014, 16.937], [5.188, 2.962, 15.35], [0.891, 5.801, 18.495], [9.701, 9.33, 17.31], [6.4, 0.686, 15.701], [0.676, 6.644, 16.055], [3.389, 2.774, 18.941], [9.646, 2.544, 14.813], [1.587, 0.681, 16.238], [5.596, 8.052, 20.768], [9.391, 6.148, 16.025], [2.975, 6.253, 15.196]]}, "run_times": ["melt and quench of 2 cells with the learned potential PET-MAD, 64 runs (172 atoms): 3,131 to 8,071 s each on 4 vCPUs (AMD EPYC).", "r²SCAN relaxation, 128 runs (172 atoms): 114 to 1,486 s each on 16 vCPUs (AMD EPYC, Intel Xeon).", "HSE06 single point, 4 runs (172 atoms): 612 to 1,026 s each on 16 vCPUs (AMD EPYC, Intel Xeon)."]}